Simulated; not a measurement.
{"title": "GeH₄(g) → GeH₃* + H*, at two neighbouring rebonded atoms at a step's foot (bare Ge and bare Ge) on otherwise H-covered Si(001)-2×1 with rebonded SB steps", "sort": "dissociative adsorption", "process": "epitaxy on Si from the vapour, or its doping, pretreatment or contamination", "equation": "GeH₄(g) → GeH₃* + H*", "surface": "H-covered Si(001)-2×1 with rebonded SB steps: a strip of the top layer, three dimers long, that repeats every eight surface spacings. The steps cross its dimer rows, and the lower terrace's first atoms are bonded to their edges. Each dangling bond bears H, except at the reacting site. The site is two neighbouring rebonded atoms at a step's foot (Ge and Ge), which are bare. What it costs to uncover a site isn't counted. In the equation, * marks a group on the surface.", "molecules": ["germane"], "series": [{"series": "dissociative adsorption, as the face changes (reaction: GeH₄(g) → GeH₃* + H*; crystal: Si; cover of the other sites: H; site's atoms: Ge and Ge)", "what_changes": "the face", "here": "(001)-2×1 with rebonded SB steps, at two neighbouring rebonded atoms at a step's foot (bare Ge and bare Ge)"}, {"series": "dissociative adsorption, as the site's atoms change (reaction: GeH₄(g) → GeH₃* + H*; crystal: Si; face: (001)-2×1 with rebonded SB steps; cover of the other sites: H; site: two neighbouring rebonded atoms at a step's foot)", "what_changes": "the site's atoms", "here": "at two neighbouring rebonded atoms at a step's foot (bare Ge and bare Ge)"}, {"series": "dissociative adsorption, as the reaction changes (crystal: Si; face: (001)-2×1 with rebonded SB steps; cover of the other sites: H; at two neighbouring rebonded atoms at a step's foot (bare Ge and bare Ge))", "what_changes": "the reaction", "here": "GeH₄(g) → GeH₃* + H*"}], "method": {"slab": "The slab has 7 atomic layers, and was built at the bulk's r²SCAN+rVV10 lattice constants. Its lowest two layers are held, as is the underside's ending of H. The top's reconstruction and cover were chosen, and weren't tested against others. For this record DFT relaxed all but the 128 held atoms of the slab's 294 (Ge₂Si₂₀₂H₉₀), in a periodic cell of 15.37 by 30.75 Å at 90° (4.73 nm²) that is 25 Å high.", "dft": "Plane-wave PAW DFT in our DFT code, with a cutoff of 510 eV (around which the plane waves fade out), the single k-point (0.25, 0.25), Gaussian smearing of 0.02 eV and a dipole correction. Each gas is one molecule in a box, at the same cutoff. Structures were converged on r²SCAN+rVV10's own forces, to 0.03 eV/Å unless a doubt says otherwise, by our optimiser, in which a learned potential only chooses the next point. Each energy is then a single point with a search for lower electronic states, magnetic ones included. The values in HSE06-D3(BJ), rev-vdW-DF2 and RPBE are such single points on r²SCAN+rVV10's structures, and not those methods' own minima or saddles. RPBE has no dispersion term, so can put a state that dispersion binds, as it does a large adsorbed molecule, far too high.", "search": "Paths were searched with the potential PET-MAD (PET-MAD-S 1.6, learned from r²SCAN without spin), with D3(BJ) added. From 2 choices of reacting atoms it relaxed 100 poses with the bonds half made, tried to climb from 8 of them to saddles, and drove the bonds from 10 other starts, and found 9 paths, repeats included. DFT puts this surface lowest with opposed spins on its two bare atoms, but the potential knows no spin and searched on the closed shell's structure, so a radical's route could have been missed. 2 of the lowest paths were then tried in DFT. The record gives one that runs downhill from the gas if there is one, and otherwise the lowest, preferring those without side reactions. Each saddle has a negative curvature in DFT, and was followed down on both sides. A lower path, or another reaction altogether, may exist. Any barrier between the gas and the path's start wasn't searched for in DFT.", "zero_point_terms": "They are harmonic, from the vibrations of 12 atoms at and around the reacting bonds, with all the others held. Each is for r²SCAN+rVV10's own states, and needn't suit a method whose value is between others."}, "known_errors": ["This sort of step missed our check against measurements. Against 3 measured activation energies of hydrides' and HCl's sticking on Si(001) and Ge(001), with zero-point terms added and the lowest of our mechanisms for each, r²SCAN+rVV10 was off by 0.33 eV on average (98% of their mean size), and too low in each. On the same structures the error was 0.26 eV (77%) in HSE06-D3(BJ), 0.21 eV (62%) in rev-vdW-DF2, 0.19 eV (57%) in RPBE. An apparent activation energy of sticking is only a rough measure of the saddle's energy from the gas.", "In 94 random steps of this kind, a second search with two to four times the tries found a path more than 0.1 eV lower, or one with no barrier, in 6, where barriers averaged 1.0 eV. Six slower ones hadn't ended, and neither search can find a mechanism that wasn't among its routes.", "On our structures, mostly of non-metals, VASP's single points repeated 133 of r²SCAN+rVV10's barriers to 0.008 eV on average (1% of their mean size), and 159 reaction energies to 0.012 eV (1%). A finer k-mesh moved such values by under 0.01 eV on average (under 1%), and by 0.17 eV at most.", "Energies are electronic ones, extrapolated to no smearing, with no zero-point, thermal or entropy terms and no spin–orbit coupling. They hold for this slab and coverage, and the slab's size wasn't varied for this case."], "reacting_bonds": {"site_and_mechanism": "GeH₃ goes to a surface Ge atom and H to the other", "bonds_to_form": ["Ge295–Ge23", "H296–Ge24"], "bonds_to_break": ["Ge295–H296"]}, "outcome": "One saddle was found on the path.", "values": [{"quantity": "barrier", "definition": "The energy of the saddle less that of the path's start.", "eV": {"r²SCAN+rVV10": 0.11, "HSE06-D3(BJ)": 0.16, "rev-vdW-DF2": 0.14, "RPBE": 0.13}, "agreement": "The slab's 3 methods with dispersion span 0.05 eV, or 45% of r²SCAN+rVV10's value.", "zero_point_term_to_add_eV": {"r²SCAN+rVV10": -0.03}}, {"quantity": "saddle's energy from the gas", "definition": "The energy of the saddle less that of the reactants apart. It's negative where the saddle lies below the gas's level.", "eV": {"r²SCAN+rVV10": -0.18, "HSE06-D3(BJ)": -0.25, "rev-vdW-DF2": -0.31, "RPBE": 0.07}, "agreement": "The slab's 3 methods with dispersion agree on the sign, and span 0.13 eV, or 72% of r²SCAN+rVV10's value. RPBE, without dispersion, has the opposite sign to r²SCAN+rVV10.", "zero_point_term_to_add_eV": {"r²SCAN+rVV10": -0.02}}, {"quantity": "reverse barrier", "definition": "The energy of the saddle less that of the path's end.", "eV": {"r²SCAN+rVV10": 1.93, "HSE06-D3(BJ)": 2.0, "rev-vdW-DF2": 1.66, "RPBE": 1.66}, "agreement": "The slab's 3 methods with dispersion span 0.34 eV, or 18% of r²SCAN+rVV10's value.", "zero_point_term_to_add_eV": {"r²SCAN+rVV10": -0.06}}, {"quantity": "adsorption energy", "definition": "The energy of the path's start less that of the reactants apart. It's negative where the gas binds, before it reacts. Only places near the reacting sites were searched.", "eV": {"r²SCAN+rVV10": -0.29, "HSE06-D3(BJ)": -0.41, "rev-vdW-DF2": -0.45, "RPBE": -0.06}, "agreement": "The slab's 3 methods with dispersion agree on the sign, and span 0.16 eV, or 55% of r²SCAN+rVV10's value. RPBE, without dispersion, has the same sign as r²SCAN+rVV10.", "zero_point_term_to_add_eV": {"r²SCAN+rVV10": 0.01}}, {"quantity": "reaction energy", "definition": "The energy of the path's end less that of the reactants apart. It's negative where the step releases energy. The product is the minimum in which this path ends, and may not be the lowest.", "eV": {"r²SCAN+rVV10": -2.11, "HSE06-D3(BJ)": -2.25, "rev-vdW-DF2": -1.97, "RPBE": -1.59}, "agreement": "The slab's 3 methods with dispersion agree on the sign, and span 0.28 eV, or 13% of r²SCAN+rVV10's value. RPBE, without dispersion, has the same sign as r²SCAN+rVV10.", "zero_point_term_to_add_eV": {"r²SCAN+rVV10": 0.04}}], "rate_constants": {"about": "log₁₀ of rates in s⁻¹ over one saddle at one site, by harmonic transition-state theory. Each takes its method's energies, and r²SCAN+rVV10's quantum vibrations of the atoms that the zero-point terms cover, with those under 50 cm⁻¹ raised to that. The spread is that of the methods with dispersion. It isn't the whole error, since tunnelling, other paths, anharmonic motion and the other atoms' entropy are left out. None is given where a barrier is too low for the theory, or from a molecule that the method binds by under 3kT. They haven't been checked against measurements, and aren't rates of growth or etching.", "tables": [{"of": "From the gas over the saddle. It's for a free site and an ideal gas at 1 Torr, and holds while adsorbed molecules mostly desorb again. None is given where they would mostly fill the site.", "rates": [{"celsius": 400, "log10_per_second": {"r²SCAN+rVV10": 3.9, "HSE06-D3(BJ)": 4.5, "rev-vdW-DF2": null, "RPBE": 2.1}}, {"celsius": 600, "log10_per_second": {"r²SCAN+rVV10": 3.8, "HSE06-D3(BJ)": 4.2, "rev-vdW-DF2": 4.5, "RPBE": 2.3}, "spread_in_decades": 0.7}, {"celsius": 800, "log10_per_second": {"r²SCAN+rVV10": 3.7, "HSE06-D3(BJ)": 4.1, "rev-vdW-DF2": 4.3, "RPBE": 2.5}, "spread_in_decades": 0.6}, {"celsius": 1000, "log10_per_second": {"r²SCAN+rVV10": 3.7, "HSE06-D3(BJ)": 4.0, "rev-vdW-DF2": 4.2, "RPBE": 2.7}, "spread_in_decades": 0.5}]}, {"of": "From the path's start over the saddle. The molecule can desorb instead, so this doesn't rank gases by how readily they react.", "rates": [{"celsius": 400, "log10_per_second": {"r²SCAN+rVV10": 11.2, "HSE06-D3(BJ)": 10.9, "rev-vdW-DF2": 11.0, "RPBE": null}, "spread_in_decades": 0.3}, {"celsius": 600, "log10_per_second": {"r²SCAN+rVV10": 11.4, "HSE06-D3(BJ)": 11.1, "rev-vdW-DF2": 11.2, "RPBE": null}, "spread_in_decades": 0.3}, {"celsius": 800, "log10_per_second": {"r²SCAN+rVV10": null, "HSE06-D3(BJ)": 11.2, "rev-vdW-DF2": 11.3, "RPBE": null}}, {"celsius": 1000, "log10_per_second": {"r²SCAN+rVV10": null, "HSE06-D3(BJ)": 11.3, "rev-vdW-DF2": 11.4, "RPBE": null}}]}, {"of": "Backwards from the path's end over the saddle.", "rates": [{"celsius": 400, "log10_per_second": {"r²SCAN+rVV10": -1.4, "HSE06-D3(BJ)": -1.9, "rev-vdW-DF2": 0.6, "RPBE": 0.6}, "spread_in_decades": 2.5}, {"celsius": 600, "log10_per_second": {"r²SCAN+rVV10": 1.8, "HSE06-D3(BJ)": 1.4, "rev-vdW-DF2": 3.4, "RPBE": 3.4}, "spread_in_decades": 2.0}, {"celsius": 800, "log10_per_second": {"r²SCAN+rVV10": 3.9, "HSE06-D3(BJ)": 3.5, "rev-vdW-DF2": 5.1, "RPBE": 5.2}, "spread_in_decades": 1.6}, {"celsius": 1000, "log10_per_second": {"r²SCAN+rVV10": 5.3, "HSE06-D3(BJ)": 5.0, "rev-vdW-DF2": 6.3, "RPBE": 6.4}, "spread_in_decades": 1.3}]}]}, "notes": ["HSE06-D3(BJ)'s values are less sure, since the program warned of the path's start and the saddle (dispersion reference change)."], "states": {"about": "All of these are r²SCAN+rVV10's, unless a key names another method. An atom's number is its place in the cell, and a bonded neighbour is any atom within about 1.3 times the sum of the covalent radii, which at a saddle can be a mere contact. Energies count from the surface before the step, with any arriving gas far away. An imaginary wavenumber is from DFT's curvature along a direction that the optimiser's model gave, so its size is a lower limit. Stiff vibrations are the harmonic ones above 1300 cm⁻¹, of the atoms around the reacting bonds alone. Bader's charges are left out where their basins were doubtful, and on a slab with covalent bonds between like atoms, where their signs can mislead. Löwdin's are on another scale, and are too positive by the electrons that their orbitals miss, as their mean shows. Atoms' moments are Hirshfeld's. A slab's gap and edges are those of the whole thin slab at its k-points, surface states and underside included, so they aren't the material's own. Those points omit Γ, so they can overstate even the slab's gap, and serve only to compare states. Where a molecule has no bound empty level, its LUMO is a state of its box. The dipole is the whole cell's, and is positive where its positive end is on top.", "in_order": [{"state": "the surface before the step", "is": "a minimum", "bonded_neighbours_Å": {"Ge23": "Si55 2.43, Si54 2.44, Si27 2.58", "Ge24": "Si55 2.43, Si56 2.44, Si28 2.58"}, "loewdin_charges_e": {"Ge23": -0.03, "Ge24": -0.03, "mean of all atoms": 0.04}, "moments_muB": {"cell": 0.0, "Ge23": 0.52, "Ge24": -0.52}, "gap_eV": {"r²SCAN+rVV10": 1.04, "HSE06-D3(BJ)": 1.38}, "band_edges_from_the_vacuum_eV": {"r²SCAN+rVV10": {"highest_filled": -5.06, "lowest_empty": -4.02}, "HSE06-D3(BJ)": {"highest_filled": -5.23, "lowest_empty": -3.85}}, "dipole_e_Å": 0.46}, {"state": "the arriving gas", "is": "a molecule of GeH₄", "lengths_Å": {"Ge295–H296": 1.52}, "stiff_vibrations_per_cm": [2165, 2175, 2176, 2176], "bonded_neighbours_Å": {"Ge295": "H296 1.52, H299 1.52, H298 1.52, H297 1.52", "H296": "Ge295 1.52"}, "loewdin_charges_e": {"Ge295": 0.39, "H296": -0.04, "mean of all atoms": 0.04}, "homo_lumo_gap_eV": {"r²SCAN+rVV10": 8.5, "HSE06-D3(BJ)": 8.66}}, {"state": "the path's start", "is": "a minimum", "energy_eV": -0.29, "lengths_Å": {"Ge295–Ge23": 4.09, "H296–Ge24": 1.96, "Ge295–H296": 1.59}, "stiff_vibrations_per_cm": [1776, 2169, 2192, 2203], "bonded_neighbours_Å": {"Ge23": "Si55 2.48, Si54 2.51, Si27 2.68", "Ge24": "H296 1.96, Si55 2.40, Si56 2.43, Si28 2.55", "Ge295": "H297 1.51, H298 1.52, H299 1.52, H296 1.59", "H296": "Ge295 1.59, Ge24 1.96"}, "loewdin_charges_e": {"Ge23": -0.21, "Ge24": 0.15, "Ge295": 0.47, "H296": -0.06, "mean of all atoms": 0.04}, "gap_eV": {"r²SCAN+rVV10": 1.11, "HSE06-D3(BJ)": 1.47}, "dipole_e_Å": 0.76}, {"state": "the saddle", "is": "a saddle", "energy_eV": -0.18, "lengths_Å": {"Ge295–Ge23": 3.17, "H296–Ge24": 1.89, "Ge295–H296": 1.67}, "angles_deg": {"H296–Ge295–Ge23": 67, "Ge295–H296–Ge24": 170}, "imaginary_wavenumber_per_cm": 62, "stiff_vibrations_per_cm": [1352, 2091, 2140, 2169], "bonded_neighbours_Å": {"Ge23": "Si55 2.42, Si54 2.49, Si27 2.62", "Ge24": "H296 1.89, Si55 2.40, Si56 2.45, Si28 2.56", "Ge295": "H298 1.52, H297 1.52, H299 1.54, H296 1.67", "H296": "Ge295 1.67, Ge24 1.89"}, "loewdin_charges_e": {"Ge23": -0.12, "Ge24": 0.08, "Ge295": 0.38, "H296": -0.06, "mean of all atoms": 0.04}, "gap_eV": {"r²SCAN+rVV10": 1.1, "HSE06-D3(BJ)": 1.38}, "dipole_e_Å": 0.54}, {"state": "the path's end", "is": "a minimum", "energy_eV": -2.11, "lengths_Å": {"Ge295–Ge23": 2.42, "H296–Ge24": 1.54, "Ge295–H296": 3.96}, "stiff_vibrations_per_cm": [2054, 2119, 2136, 2140], "bonded_neighbours_Å": {"Ge23": "Ge295 2.42, Si55 2.42, Si54 2.44, Si27 2.56", "Ge24": "H296 1.54, Si55 2.42, Si56 2.43, Si28 2.55", "Ge295": "H299 1.53, H297 1.53, H298 1.53, Ge23 2.42", "H296": "Ge24 1.54"}, "loewdin_charges_e": {"Ge23": -0.04, "Ge24": 0.04, "Ge295": 0.28, "H296": -0.02, "mean of all atoms": 0.04}, "gap_eV": {"r²SCAN+rVV10": 1.43, "HSE06-D3(BJ)": 1.86}, "dipole_e_Å": 0.48}]}, "structures": {"about": "Positions in Å of the reacting groups and the atoms that hold them, with the vacuum along +z. The slab is periodic in its plane, so two bonded atoms may be printed a cell apart. The minima and saddles are r²SCAN+rVV10's.", "the path's start": "Ge23 7.68 10.48 14.16; Ge24 11.45 10.70 13.44; Si27 7.75 13.11 13.63; Si28 11.46 13.25 13.53; Si54 5.82 9.88 12.59; Si55 9.41 9.81 12.51; Si56 13.53 9.83 12.53; Ge295 10.89 10.67 16.69; H296 11.18 10.04 15.26; H297 9.86 11.76 16.51; H298 10.40 9.52 17.55; H299 12.24 11.20 17.15", "the saddle": "Ge23 7.78 10.56 13.94; Ge24 11.42 10.66 13.60; Si27 7.76 13.16 13.59; Si28 11.46 13.22 13.55; Si54 5.79 9.87 12.60; Si55 9.51 9.82 12.42; Si56 13.50 9.84 12.58; Ge295 9.52 10.17 16.55; H296 10.45 10.24 15.16; H297 8.83 11.47 16.92; H298 8.66 8.94 16.78; H299 10.76 10.03 17.45", "the path's end": "Ge23 7.70 10.62 13.79; Ge24 11.52 10.62 13.77; Si27 7.75 13.17 13.57; Si28 11.47 13.16 13.58; Si54 5.74 9.87 12.54; Si55 9.61 9.83 12.52; Si56 13.48 9.87 12.55; Ge295 7.64 9.81 16.06; H296 11.50 10.11 15.22; H297 6.45 10.42 16.79; H298 7.49 8.29 16.07; H299 8.91 10.19 16.81"}, "run_times": ["relaxations with the learned potential PET-MAD and D3(BJ) (294 atoms): 78 s on 8 vCPUs (AMD EPYC).", "r²SCAN+rVV10 relaxation in our DFT code, with the learned potential PET-MAD choosing the steps, 3 runs (294 atoms): 285 to 1,421 s each on 16 vCPUs (AMD EPYC, Intel Xeon).", "a run of our DFT code that needed more memory, 5 runs (294 to 299 atoms): 205 to 692 s each on 16 vCPUs (AMD EPYC, Intel Xeon).", "r²SCAN+rVV10 single point in our DFT code, with a search for lower electronic states, 10 runs (294 to 299 atoms): 197 to 588 s each on 32 vCPUs (AMD EPYC, Intel Xeon).", "search for the step's paths with the learned potential PET-MAD and D3(BJ) (299 atoms): 8,894 s on 16 vCPUs (AMD EPYC).", "r²SCAN+rVV10 relaxation of a molecule in our DFT code, with the learned potential PET-MAD choosing the steps (5 atoms): 18 s on 8 vCPUs (AMD EPYC).", "r²SCAN+rVV10 single point of a molecule in our DFT code, with a search for lower electronic states (5 atoms): 19 s on 8 vCPUs (AMD EPYC).", "r²SCAN+rVV10 search for saddles and their ends in our DFT code, with the learned potential PET-MAD choosing the steps (299 atoms): 4,794 s on 32 vCPUs (AMD EPYC).", "r²SCAN+rVV10 relaxation in our DFT code, with the learned potential PET-MAD choosing the steps, 4 runs (299 atoms): 375 to 1,983 s each on 32 vCPUs (AMD EPYC, Intel Xeon).", "rev-vdW-DF2 single point of a molecule in our DFT code, with a search for lower electronic states (5 atoms): 11 s on 8 vCPUs (AMD EPYC).", "RPBE single point of a molecule in our DFT code, with a search for lower electronic states (5 atoms): 6 s on 8 vCPUs (AMD EPYC).", "HSE06-D3(BJ) single point of a molecule in our DFT code, with a search for lower electronic states (5 atoms): 16 s on 8 vCPUs (AMD EPYC).", "rev-vdW-DF2 single point in our DFT code, with a search for lower electronic states (294 atoms): 312 s on 32 vCPUs (AMD EPYC).", "RPBE single point in our DFT code, with a search for lower electronic states (294 atoms): 618 s on 16 vCPUs (AMD EPYC).", "HSE06-D3(BJ) single point in our DFT code, with a search for lower electronic states (294 atoms): 45 s on one H200.", "rev-vdW-DF2 single points on 3 structures in our DFT code, with a search for lower electronic states (299 atoms): 542 s on 32 vCPUs (AMD EPYC).", "RPBE single points on 3 structures in our DFT code, with a search for lower electronic states (299 atoms): 756 s on 16 vCPUs (AMD EPYC).", "HSE06-D3(BJ) single points on 3 structures in our DFT code, with a search for lower electronic states (299 atoms): 145 s on one H200.", "r²SCAN+rVV10 force constants by finite differences in our DFT code, 4 runs (294 to 299 atoms): 3,368 to 15,095 s each on 16 vCPUs (AMD EPYC, Intel Xeon).", "r²SCAN+rVV10 force constants by finite differences in our DFT code (5 atoms): 53 s on 8 vCPUs (AMD EPYC)."]}